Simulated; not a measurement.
{"material": "amorphous Si₅₀Al₂₉Hf₂₁ oxide", "nominal_atomic_percent": {"Al": 10.16, "Hf": 7.36, "O": 64.97, "Si": 17.51}, "how_its_cells_were_made": "The learned potential PET-MAD-S 1.6 cooled 6 melts of about 98 atoms (starting temperature 3700 to 4500 K) at 81 to 99 K/ps, with its pressure corrected to DFT's, to 45% of their starting temperature, and then to 300 K in a few ps. VASP, in r²SCAN+rVV10 without spin, then relaxed each glass's atoms and volume at 0 K. Springs kept the hot anions from pairing. So fast a quench leaves more disorder than a real glass has, and the composition may really crystallise or unmix.", "cell": "Number 2 of 6. One cell's values scatter about the glass's.", "atoms_in_the_cell": {"Al": 10, "Hf": 7, "O": 63, "Si": 17}, "structure": {"method": "A learned potential's quench, last relaxed in r²SCAN+rVV10 by our DFT code.", "cubic_cell_side_angstrom": 10.709, "positions_angstrom": {"Al": [[2.58, 2.31, 10.4], [6.39, 9.36, 6.87], [4.7, 10.27, 2.82], [3.41, 8.28, 1.5], [3.33, 2.27, 2.72], [4.35, 1.28, 8.05], [8.66, 6.79, 0.95], [0.71, 3.72, 1.92], [3.68, 8.08, 4.75], [0.21, 8.77, 2.61]], "Hf": [[1.77, 2.4, 6.61], [6.44, 3.67, 7.53], [5.61, 2.94, 0.03], [9.24, 9.87, 10.21], [0.04, 0.96, 1.83], [1.5, 5.59, 5.9], [1.9, 7.54, 8.88]], "O": [[8.57, 5.01, 3.03], [1.22, 5.29, 2.21], [8.96, 5.23, 0.34], [4.05, 10.02, 1.17], [2.61, 8.87, 10.43], [1.81, 0.69, 0.52], [10.46, 5.99, 5.01], [5.71, 2.17, 8.7], [5.83, 3.09, 5.75], [6.31, 0.0, 2.89], [7.68, 10.25, 6.13], [9.81, 3.03, 2.09], [0.02, 8.64, 8.9], [6.79, 1.8, 1.02], [10.17, 8.45, 4.12], [0.19, 3.74, 6.77], [8.62, 10.56, 8.5], [1.28, 2.11, 8.8], [5.08, 5.03, 7.98], [2.86, 6.64, 5.01], [9.58, 3.13, 4.63], [2.47, 5.54, 7.99], [1.76, 7.86, 2.08], [10.39, 10.01, 6.68], [4.89, 8.83, 5.87], [9.23, 7.75, 6.55], [8.22, 4.04, 6.75], [10.01, 1.23, 10.51], [1.09, 10.29, 3.14], [3.85, 2.27, 1.04], [3.52, 2.95, 7.57], [3.45, 0.63, 3.57], [6.1, 5.2, 4.06], [9.32, 1.66, 6.74], [10.43, 9.74, 1.18], [5.16, 10.44, 7.58], [0.98, 7.43, 7.04], [8.87, 0.77, 2.53], [4.15, 8.63, 3.17], [8.29, 5.91, 8.6], [9.73, 3.59, 9.18], [1.28, 1.18, 5.14], [10.16, 7.22, 1.72], [7.68, 10.14, 0.64], [3.11, 0.63, 6.91], [6.85, 8.14, 8.0], [7.95, 7.08, 4.43], [3.1, 8.76, 7.86], [3.58, 0.8, 9.61], [4.53, 3.18, 3.47], [0.99, 3.18, 0.24], [1.57, 2.39, 2.65], [2.64, 9.51, 5.28], [1.28, 6.5, 10.51], [4.34, 6.9, 1.1], [6.26, 6.65, 10.12], [7.04, 6.72, 1.92], [2.33, 3.86, 5.45], [5.73, 4.62, 1.06], [8.44, 7.89, 10.25], [3.58, 3.8, 9.87], [7.22, 2.89, 3.49], [7.19, 3.83, 9.58]], "Si": [[10.47, 8.5, 7.27], [8.75, 3.4, 3.29], [2.99, 10.44, 10.69], [7.35, 5.98, 3.45], [3.62, 4.42, 8.35], [0.95, 6.59, 1.35], [5.72, 6.2, 0.85], [2.06, 0.05, 4.36], [8.96, 0.1, 6.93], [8.58, 4.64, 9.62], [7.42, 7.19, 9.12], [5.88, 3.54, 4.2], [9.49, 7.28, 4.99], [0.03, 2.5, 9.76], [3.73, 9.79, 6.81], [7.41, 0.52, 1.82], [9.47, 3.2, 6.24]]}}, "density": {"method": "The volume that VASP's r²SCAN+rVV10 gave after the learned potential's quench.", "known_error": "It was 4% from the measured density (root mean square) in 45 oxide glasses and dense films.", "g_per_cm3": 4.06}, "thermal_conductivity": {"method": "Calculated by the harmonic theory of Allen and Feldman, in r²SCAN+rVV10 without spin, by our plane-wave PAW DFT code. That relaxed the cell's atoms again at its volume, to 0.003 eV/Å, and found its force constants by perturbation theory, at 500 eV and Γ. They were interpolated to 4×4×4 wavevectors, with the long-ranged forces of the Born charges. A mode's diffusivity sums its couplings to the others by the heat flux, and we gave that sum's delta function a Gaussian's standard deviation of 1.5 meV, which is four spacings of the lower half of the modes. The modes have Bose–Einstein statistics, and the structure is frozen at every temperature. Anharmonicity, the long free paths of sound waves, any electrons' heat and a film's interfaces are left out.", "known_error": "It usually reads low, and it failed its check on films. For about 55 bulk oxide glasses at room temperature, it gave a median 0.8 of the measured value, and 0.65 to 1.1 for eight in ten. About a quarter of those were measured as diffusivities, which we multiplied by our own heat capacities. For 19 oxide and nitride films the median was 0.8 too, but that range was 0.5 to 1.6, and it predicted the changes between one laboratory's films no better than assuming none. In–Zn and In–Ga–Zn oxides read 0.45 to 0.75, and no oxide of Hf or Zr could be checked. Other temperatures are nearly unchecked, and the cold values can be much lower still, as Si₃N₄'s was at 100 K.", "at_300_k_w_per_m_k": 0.733, "along_x_y_and_z_at_300_k_w_per_m_k": [0.718, 0.765, 0.716], "by_temperature_w_per_m_k": {"100 K": 0.336, "150 K": 0.481, "200 K": 0.589, "250 K": 0.671, "300 K": 0.733, "400 K": 0.82, "500 K": 0.874, "600 K": 0.909}}, "dielectric_response": {"method": "Perturbation theory in r²SCAN+rVV10 by our DFT code, on a shifted 2×2×2 mesh, with the ions' part from the harmonic modes at Γ. One soft mode can dominate that part in a cell.", "known_error": "These weren't themselves checked against measurements. In 356 oxide cells both constants were a median 2% above those of a method in VASP, whose static constant erred by about 25% against measured oxides. That one was 1.6 to 1.8 times too high for five of nine films with much La or Zr, and only 0.4 to 0.6 of the four highest measured constants, those of Nb₂O₅, SrTa₂O₆, LaLuO₃ and a bismuth borate.", "electronic_dielectric_constant": 2.78, "static_dielectric_constant": 6.93, "mean_born_charges_e": {"Al": 2.82, "Hf": 4.45, "O": -1.84, "Si": 3.33}}, "run_times": ["r²SCAN+rVV10 relaxation, perturbation theory with a field and Allen–Feldman sums in our DFT code (97 atoms): 460 s on 16 vCPUs (AMD EPYC)."]}